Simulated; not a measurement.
{"formula": "BaTi2F10", "space_group": "C2/c", "property": "point defect", "of": {"defect": "interstitial Ba"}, "method": {"name": "HSE06 supercell at one k-point, with the atoms held where r²SCAN left them after a search in PBEsol, and corrected for its size", "program": "VASP 6.6.1, with our DFT code for the band gap and the permittivities, and pydefect 0.10.1 for the correction"}, "notes": ["Charges from +2 to 0 were calculated, in a supercell of 78 atoms whose images lie 10.9 Å apart. There, at one mean-value k-point, away from Γ, VASP relaxed six defect structures with PBEsol, and then, with r²SCAN, the best at each charge that the defect held. A relaxation stops, often at its first step in the second functional, once it is predicted to gain under 4 meV more in the first or 8 meV in the second, and that gain is counted. One that runs out of steps may have up to 50 meV left. The size correction (after Kumagai and Oba) uses a static permittivity of 9.0 to 12.4 by axis.", "Only its likeliest places were calculated, so a lower one may have been missed. Only the nearest neighbours are listed, so longer bonds may be left out.", "The remaining notes are on the crystal's structure and ground state.", "The gap of a halide in r²SCAN is typically 25 to 35% too narrow, by our tests."], "caution": "Some of these results are doubtful; see the notes after them.", "structure": {"cell": {"a": 6.016, "b": 14.763, "c": 8.387, "beta": 107.08}, "sites": [["Ba", "4e", 0, 0.0763, 0.25], ["Ti", "8f", 0.1936, 0.343, 0.1061], ["F", "4e", 0, 0.294, 0.25], ["F", "4e", 0, 0.8026, 0.25], ["F", "8f", 0.0814, 0.3607, 0.552], ["F", "8f", 0.1621, 0.208, 0.0757], ["F", "8f", 0.1835, 0.059, 0.9854], ["F", "8f", 0.2258, 0.4294, 0.2674]], "relaxed_in": "r²SCAN", "starting_structure": "a guess, made by putting other elements into another crystal's structure, and relaxing or resizing it with learned potentials"}, "values": {"host_band_gap_eV": 6.2, "stable_charges": [2, 1, 0], "further_charges_may_be_stable": true, "transition_levels": [{"charges": "+2/+1", "above_valence_band_eV": 4.62, "below_conduction_band_eV": 1.58}, {"charges": "+1/0", "above_valence_band_eV": null, "below_conduction_band_eV": null}]}, "ground_state": {"method": "r²SCAN", "program": "our DFT code", "energy_above_hull_meV_per_atom": 32, "magnetic_order": "none"}, "notes_on_the_results": {"notes": ["VASP then ran HSE06 on two of the defect's structures and on the perfect cell, with the atoms held. Those are the states that were stable in r²SCAN or might become so, and the hybrid hasn't tested any other charge. The valence-band top is the perfect cell's highest level, moved by r²SCAN's step from its k-point to the true top, and the gap of 6.2 eV is HSE06's by our DFT code.", "As the Fermi level rises through the gap, the defect's charge goes from +2 to +1, then 0. (+2/+1) lies 4.62 eV above the valence-band top and 1.58 eV below the conduction-band bottom. (+1/0) isn't settled: at a charge of 0, a further electron may well be held like the one before it, but this method can't show by how much. It isn't known whether the defect can turn negative.", "Counting from the valence-band top, the study from r²SCAN's energies, in the same gap, has (+2/+1) at 3.93 eV; (+1/0) not settled. That study's energy at a charge of +1 isn't plain r²SCAN's, whose self-interaction tends to spread a carrier. The trapped electron's energy is taken from its orbital, as calculated in the same structure without that carrier.", "At a charge of +2, it has 8 F at 2.52 to 2.79 Å. At a charge of +1, with one unpaired electron and 94% of the atoms' spin on one Ti, it has 8 F at 2.49 to 2.89 Å, and one Ba atom has moved 1.1 Å away from it.", "At a charge of +1, HSE06 leaves a force of 0.7 eV/Å, net of any in the perfect cell, on an atom, so that state might gain up to some tenths of an eV by relaxing. With self-interaction taken out, the study in r²SCAN traps an electron 2.27 eV from the conduction-band bottom, at a charge of +1. Methods can differ by half an eV or more on such a carrier, even on one structure.", "At a charge of +2 at least one starting structure didn't settle, or rearranged the whole cell, and is left out.", "HSE06 often makes so wide a gap too narrow, by a few tenths of an eV or, in the widest, by over 2 eV, so levels may lie further from one edge or both than is given, and one just inside the true gap may be missed."], "on_the_method": {"known_error": "This sort of defect wasn't checked systematically, but donors' levels deeper than 0.1 eV were 0.3 eV from measured ones on average, and anion vacancies' 0.5 eV."}}, "run_times": {"this_property": ["Our DFT code, r²SCAN single point (26 atoms, 40 k-points): 16 s on 4 vCPUs (Intel Xeon).", "Our DFT code, HSE06 single point with band energies (26 atoms, 20 k-points, bands at 2 k-points): 2.2 min on 16 vCPUs (Intel Xeon).", "Our DFT code, r²SCAN single point with band energies (26 atoms, 60 k-points, bands at 4 k-points): 6 s on 16 vCPUs (AMD EPYC).", "Our DFT code, r²SCAN DFPT Γ-point phonons, permittivity and Born charges with their ground state (26 atoms, 40 k-points, further k-points of its own for the field's response): 66 s on 16 vCPUs (AMD EPYC).", "pydefect, finite-size charge corrections, 14 runs: 2 to 4 s each on 4 vCPUs (Intel Xeon), summing to 37 s.", "Its runs, timed or not, include those on the perfect crystal, and the semilocal search for the defect's structures."]}}